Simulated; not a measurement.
{"formula": "BaMgSn", "space_group": "P4/nmm", "property": "plasma frequency and Fermi velocity", "method": {"name": "r²SCAN", "program": "The DFT code and BoltzTraP2 26.3.1", "known_error": "In our tests on 28 metals, its plasma frequencies missed the measured ones by 13% in the median and were mostly too high, most of all in the magnets Fe and FeSn, at 1.7 and 2.6 times the measured."}, "notes": ["BoltzTraP2 interpolated the bands from 1673 irreducible k-points. The sums over the Fermi surface are at 300 K, without spin–orbit coupling. The plasma frequency is Drude's, unscreened. All electrons are taken to have one mean free path λ, which isn't calculated. Correlations that make electrons heavier are left out."], "caution": "Some of these results are doubtful; see the notes after them.", "structure": {"origin_choice": 2, "cell": {"a": 4.938, "c": 8.185}, "sites": [["Ba", "2c", 0.25, 0.25, 0.3315], ["Mg", "2a", 0.75, 0.25, 0], ["Sn", "2c", 0.25, 0.25, 0.789]], "relaxed_in": "r²SCAN", "starting_structure": "a calculated one from the Alexandria database"}, "values": {"plasma_frequency_eV": 1.22, "rms_fermi_velocity_1e5_m_per_s": 4.7, "resistivity_times_mean_free_path_1e-16_ohm_m2": 167, "lowest_plasma_frequency_eV": 0.68, "highest_plasma_frequency_eV": 1.41, "resistivity_times_mean_free_path_along_best_axis_1e-16_ohm_m2": 131, "resistivity_times_mean_free_path_along_worst_axis_1e-16_ohm_m2": 376}, "ground_state": {"method": "r²SCAN", "program": "dft", "energy_above_hull_meV_per_atom": 0, "magnetic_order": "none"}, "notes_on_the_results": {"notes": ["The plasma frequency is 1.41 eV in the ab plane and 0.68 along c, with a root mean square of 1.22. On their own k-mesh, these sums have 0.085 states per eV and atom at the Fermi level.", "The resistivity times λ is 131 × 10⁻¹⁶ Ω m² in the ab plane and 376 along c, with a harmonic mean of 167.", "In this method it has few carriers, whose number rests on a slight overlap of the bands, so these figures are only rough.", "The remaining notes are on the crystal's structure and ground state.", "Learned potentials relaxed some other structures of this formula and put them higher, and DFT didn't calculate them, so one may still be lower."]}, "run_times": {"this_property": ["r²SCAN single point with band energies, 2 runs (6 atoms, 216 k-points): 16 s (bands at 50 k-points) and 16 s (bands at 108 k-points) on 4 vCPUs (AMD EPYC).", "r²SCAN single point with band energies, 7 runs (6 atoms, 216 k-points): from 9 s (bands at 320 k-points) to 34 s (bands at 1,673 k-points) on 16 vCPUs, summing to 1.7 min.", "BoltzTraP2, band interpolation and Boltzmann transport, 5 runs (6 atoms, 4 bands): from 2 s (50 irreducible k-points) to 29 s (1,673 irreducible k-points) on 4 vCPUs, summing to 41 s.", "Together these used 32 vCPU-minutes."]}}